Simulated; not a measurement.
{"formula": "Sn2P2S6", "space_group": "Pc", "property": "the band gap in LAK, TASK, mTASK or HLE17, semilocal stand-ins for a hybrid", "method": {"name": "a meta-GGA made for gaps, starting from the crystal as relaxed in r²SCAN", "program": "VASP 6.6.1", "settings": {"functional": "HLE17"}, "run_in": "HLE17", "in_general": "Each meta-GGA is self-consistent on the ground state's structure and magnetic order, without spin–orbit coupling. Against measured gaps, our mean signed errors for s–p semiconductors and for insulators over 4.5 eV were: TASK +0.1 and −0.5 eV, mTASK +0.4 and +0.5, LAK −0.2 and −2.4, HLE17 −0.3 and −1.7, and r²SCAN −0.6 and −2.5. All were low for oxides with empty d shells, and TASK averaged −0.7 in oxides and fluorides. VASP gives the levels, and our own scripts find the band edges. Any check in GPAW calls Libxc through a wrapper of our own for LAK and HLE17, and makes some of its PAW files afresh.", "caveats": ["HLE17's authors scaled its exchange and correlation empirically, partly to match semiconductors' measured band gaps, and this crystal may have been among those used."]}, "structure": {"cell": {"a": 6.601, "b": 7.577, "c": 11.885, "beta": 123.88}, "sites": [["Sn", "2a", 0, 0.1042, 0], ["Sn", "2a", 0.4599, 0.3623, 0.5175], ["P", "2a", 0.08, 0.3628, 0.6414], ["P", "2a", 0.3289, 0.1435, 0.7708], ["S", "2a", 0.101, 0.0527, 0.2494], ["S", "2a", 0.3121, 0.4507, 0.1524], ["S", "2a", 0.4889, 0.0681, 0.6723], ["S", "2a", 0.5569, 0.2309, 0.9612], ["S", "2a", 0.8575, 0.2513, 0.4562], ["S", "2a", 0.905, 0.4525, 0.726]], "relaxed_in": "r²SCAN", "starting_structure": "a measured one from the Crystallography Open Database"}, "values": {"band_gap_in_HLE17_in_eV": 2.79, "excess_of_the_least_direct_gap_over_the_band_gap_in_HLE17_in_eV": 0.04}, "notes_on_the_results": {"notes": ["Band gap in HLE17, by VASP, on the structure that r²SCAN gave: 2.79 eV, indirect, from a point near k = (0, 0.3, 0) to a point near k = (0.5, 0.21, −1). The least direct gap is 2.83 eV, at the zone-boundary point k = (0.5, 0, −1). Here k is in the reciprocal axes of the conventional cell.", "Band gap in r²SCAN itself, by our DFT code in the ground state: 2.38 eV, indirect, from a point near k = (0.06, 0.29, −0.07) to a point near k = (0.5, 0.21, −1)."]}, "run_times": {"this_calculation": ["VASP, HLE17 ground state and band-edge search (20 atoms, 24 k-points): 15 min on 16 vCPUs (AMD EPYC)."]}}